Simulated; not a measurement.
{"formula": "Gd5Pt3", "space_group": "P6_3/mcm", "property": "magnetic ground state among collinear orders", "method": {"name": "r²SCAN", "program": "dft", "known_error": "On compounds whose moments are Gd's in our tests, it told rightly whether a magnet has a net moment or is an antiferromagnet in 74 of 88, and gave a net moment to 14 of the 68 antiferromagnets. Its competing phases and elements may have used any of our builds. Put on one zero, their energies agreed within 0.13 meV per atom in nine of ten, but about one magnetic run in fifty ended in another state."}, "notes": ["The moments are spins alone, and a site's is that within a sphere whose radius is about 0.4 of its atom's shortest bond.", "A label such as Gd1 counts that element's sites, in the structure's order.", "The values with spin–orbit coupling rest on a further run, with no atom moved and the spins started along c. All the others leave it out.", "The polarisation is averaged over about 0.1 eV.", "r²SCAN can choose the wrong magnetic order in a metal."], "caution": "Some of these results are doubtful; see the notes after them.", "structure": {"cell": {"a": 8.469, "c": 6.4}, "sites": [["Gd", "4d", "1/3", "2/3", 0], ["Gd", "6g", 0.2555, 0, 0.25], ["Pt", "6g", 0.609, 0, 0.25]], "relaxed_in": "r²SCAN", "starting_structure": "a calculated one from the Open Quantum Materials Database"}, "values": {"magnetic_order": "ferromagnetic", "kind_of_order_is_decided_in_this_method": true, "net_moment_μB_per_formula_unit": 38.01, "magnetisation_T": 2.23, "site_moments_μB": {"Gd1": 7.24, "Gd2": 7.19, "Pt": -0.03}, "spin_polarisation_at_fermi_level_percent": 31, "with_spin_orbit": {"sizes_of_spin_moments_μB": {"Gd": 7.17}, "net_spin_moment_μB_per_formula_unit": 37.74}, "without_it_on_the_same_k_points": {"sizes_of_spin_moments_μB": {"Gd": 7.2}, "net_spin_moment_μB_per_formula_unit": 37.94}, "list_of_orders": [{"order": "parallel spins", "energy_meV_per_magnetic_atom": 0}, {"order": "spins opposed in half of the Gd1–Gd1 pairs at 3.20 Å, 3/4 of the Gd1–Gd2 pairs at 3.58 Å and none of the Gd2–Gd2 pairs at 3.75 Å", "energy_meV_per_magnetic_atom": 12.0}, {"order": "spins opposed in all of the Gd1–Gd1 pairs at 3.20 Å, half of the Gd1–Gd2 pairs at 3.58 Å and none of the Gd2–Gd2 pairs at 3.75 Å", "energy_meV_per_magnetic_atom": 14.1}]}, "ground_state": {"method": "r²SCAN", "program": "dft", "energy_above_hull_meV_per_atom": 38}, "notes_on_the_results": {"notes": ["By their coarse meshes of k-points, the list's energies can be several meV off.", "This is the lowest state found from 11 collinear starts. The list's distances and energies, per Gd, are from rougher runs with fewer k-points, on the structure relaxed from parallel spins. With the two compared states relaxed and with the full k-points, the best other state lies 6.2 meV per Gd higher. The list leaves out further states, from +14.5 up."]}}